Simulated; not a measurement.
{"formula": "C14H20CoN18S2", "space_group": "P-1", "property": "relaxed structure and formation energy", "method": {"name": "r²SCAN+rVV10", "program": "dft", "known_error": "On molecular and organic crystals with hydrogen in our tests, none with a Hubbard U, it put 14 formation energies 0.1 eV per atom below their measured enthalpies, and made volumes 5% too small, on average. Its competing phases and elements may have used one too. Put on one zero, their energies agreed within 0.13 meV per atom in nine of ten, but about one magnetic run in fifty ended in another state."}, "notes": ["The hull is built from a list of measured and predicted phases of these elements, in the same method. Most of those were relaxed by a learned potential and then loosely by DFT, which in a few left the potential's cell as it was.", "In our tests the cohesive energies of 22 transition metals missed by 0.4 eV per atom on average, and a compound carries its elements' errors in proportion.", "The formation energy leaves out zero-point energy, which matters with so much hydrogen.", "An organic compound can lie far above the hull and still keep, since its bonds change only over high barriers.", "The groups are judged by their atoms' distances, and leave out bonds to metals.", "A label such as C1 counts that element's sites, in the structure's order.", "Our list of phases has no other structure of this formula, so none was compared.", "Without a U, the gap in r²SCAN+rVV10 of a compound with moments on an open d shell can be several times too narrow.", "r²SCAN+rVV10 can choose the wrong magnetic order, or give one to a crystal that really has none."], "caution": "Some of these results are doubtful; see the notes after them.", "values": {"formation_energy_eV_per_atom": 0.053, "energy_above_hull_meV_per_atom": 285, "cohesive_energy_eV_per_atom": 4.53, "band_gap_eV": 1.39, "gap_is_direct": false, "least_direct_gap_eV": 1.43, "density_g_per_cm3": 1.65, "volume_Å3_per_atom": 10.3, "magnetic_order": "ferromagnetic", "kind_of_order_is_decided_in_this_method": false, "net_moment_μB_per_formula_unit": 3.0, "covalent_groups_of_non_metals_per_formula_unit": {"C6H10N8": 2, "CNS": 2}, "dimensions_of_bonding": 1, "is_polar": false, "nearest_neighbours_Å": {"C–H": 1.07, "C–N": 1.18, "N–N": 1.29, "C–S": 1.62, "Co–N": 2.05}, "neighbours": {"Co": "6 N (2 at 2.05, 2 at 2.13 and 2 at 2.15 Å) [CoN₆ octahedron, angles 86 to 94°]", "C1 and C7": "1 H at 1.07 to 1.08 Å and 2 N at 1.32 to 1.33 Å (N–C–N 108°)", "C2 and C4": "2 H at 1.09 to 1.10 Å (105 to 107° apart) and 2 C at 1.52 to 1.53 Å (C–C–C 111 to 115°)", "C3 and C5": "2 H at 1.09 Å (109° apart), 1 N at 1.46 Å and 1 C at 1.52 Å (N–C–C 112 to 113°)", "C6": "1 N at 1.18 Å and 1 S at 1.62 Å (N–C–S 179°)", "N1 and N6": "1 C at 1.32 Å, 1 N at 1.35 Å (C–N–N 106 to 107°) and 1 Co at 2.13 to 2.15 Å", "N2 and N9": "2 C at 1.33 to 1.46 Å and 1 N at 1.34 Å", "N3, N4, N5 and N8": "2 N at 1.29 to 1.35 Å (107 to 110° apart)", "N7": "1 C at 1.18 Å and 1 Co at 2.05 Å (C–N–Co 151°)", "H1, H2, H3, H4, H5, H6, H7, H8, H9 and H10": "1 C at 1.07 to 1.10 Å", "S": "1 C at 1.62 Å"}, "lowest_mixture_of_other_formulas": [{"formula": "C3H6N6", "space_group": "P2_1/c", "share_of_atoms": 0.788, "formation_energy_eV_per_atom": -0.23}, {"formula": "C", "share_of_atoms": 0.097}, {"formula": "(NH4)2S", "space_group": "Fm-3m", "share_of_atoms": 0.067, "formation_energy_eV_per_atom": -0.377, "structure_is_from": "OQMD"}, {"formula": "CoS2", "space_group": "Pa-3", "share_of_atoms": 0.027, "formation_energy_eV_per_atom": -0.504, "structure_is_from": "the Materials Project"}, {"formula": "Co3S4", "space_group": "Fd-3m", "share_of_atoms": 0.021, "formation_energy_eV_per_atom": -0.559, "structure_is_from": "the Materials Project"}], "energy_above_that_mixture_meV_per_atom": 285}, "structure": {"cell": {"a": 6.423, "b": 8.897, "c": 10.838, "alpha": 68.64, "beta": 84.03, "gamma": 79.34}, "sites": [["Co", "1a", 0, 0, 0], ["C", "2i", 0.0535, 0.3531, 0.8104], ["C", "2i", 0.0398, 0.3159, 0.3994], ["C", "2i", 0.1329, 0.6419, 0.6991], ["C", "2i", 0.2657, 0.2806, 0.3459], ["C", "2i", 0.3014, 0.122, 0.318], ["C", "2i", 0.3305, 0.8061, 0.2188], ["C", "2i", 0.4016, 0.9007, 0.8487], ["N", "2i", 0.0876, 0.2403, 0.9288], ["N", "2i", 0.1232, 0.4864, 0.8075], ["N", "2i", 0.1543, 1.0178, 0.7107], ["N", "2i", 0.1818, 0.3074, 0.9972], ["N", "2i", 0.205, 0.4552, 0.925], ["N", "2i", 0.1982, 0.9623, 0.8407], ["N", "2i", 0.2506, 0.9028, 0.1221], ["N", "2i", 0.3235, 0.9914, 0.6415], ["N", "2i", 0.4803, 0.9182, 0.7265], ["H", "2i", 0.0193, 0.6592, 0.2699], ["H", "2i", 0.0033, 0.2094, 0.4838], ["H", "2i", 0.0276, 0.4138, 0.4395], ["H", "2i", 0.121, 0.7324, 0.7463], ["H", "2i", 0.2034, 0.1279, 0.2399], ["H", "2i", 0.2891, 0.6325, 0.6493], ["H", "2i", 0.2716, 0.0198, 0.4075], ["H", "2i", 0.3017, 0.3812, 0.2557], ["H", "2i", 0.3752, 0.2696, 0.4206], ["H", "2i", 0.4924, 0.8481, 0.9365], ["S", "2i", 0.4346, 0.6734, 0.3531]], "relaxed_in": "r²SCAN+rVV10", "before_relaxation": {"source": "a measured one from the Crystallography Open Database", "space_group": "P-1", "cell": {"a": 6.563, "b": 9.273, "c": 11.037, "alpha": 66.93, "beta": 83.14, "gamma": 78.35}, "sites": [["Co", "1a", 0, 0, 0], ["C", "2i", 0.0447, 0.3493, 0.8069], ["C", "2i", 0.0631, 0.3226, 0.4024], ["C", "2i", 0.1174, 0.6291, 0.6892], ["C", "2i", 0.2809, 0.2855, 0.3418], ["C", "2i", 0.3076, 0.1346, 0.3157], ["C", "2i", 0.3301, 0.8138, 0.2206], ["C", "2i", 0.4033, 0.8994, 0.8515], ["N", "2i", 0.08, 0.2371, 0.9234], ["N", "2i", 0.1095, 0.477, 0.7991], ["N", "2i", 0.1512, 0.9957, 0.722], ["N", "2i", 0.1723, 0.3008, 0.9873], ["N", "2i", 0.1954, 0.4451, 0.9112], ["N", "2i", 0.2051, 0.9543, 0.8462], ["N", "2i", 0.2466, 0.9037, 0.1262], ["N", "2i", 0.3221, 0.9675, 0.6498], ["N", "2i", 0.4764, 0.9057, 0.7325], ["H", "2i", 0.0173, 0.6605, 0.2604], ["H", "2i", 0.0383, 0.2293, 0.4791], ["H", "2i", 0.0622, 0.4078, 0.4327], ["H", "2i", 0.1138, 0.711, 0.7238], ["H", "2i", 0.2111, 0.1482, 0.2505], ["H", "2i", 0.2481, 0.6218, 0.6388], ["H", "2i", 0.2761, 0.0481, 0.3963], ["H", "2i", 0.3022, 0.3733, 0.2597], ["H", "2i", 0.3854, 0.2746, 0.4014], ["H", "2i", 0.481, 0.8619, 0.9262], ["S", "2i", 0.4405, 0.6864, 0.3537]]}}, "measured": ["Measured at an unlisted temperature: a = 6.563 Å, b = 9.273 Å, c = 11.037 Å, α = 66.93°, β = 83.14° and γ = 78.35° (Liu et al., Crystal Growth & Design, 2008; COD 4503474). The relaxed volume is 6.3% smaller. In the measured cell, the relaxed fractional coordinates put every atom but H within 0.24 Å of its measured place, and every H within 0.39 Å. A measured place of H is often rough, above all where it was found with X-rays, which hardly see H and put it too near the atom that it is bonded to."], "notes_on_the_results": {"notes": ["DFT reaches this structure both by itself and after a learned potential has taken the relaxation's first steps. No distortion of lower symmetry was looked for, except any that an order of spins or orbitals brings, so the crystal may be unstable against one.", "Another state ties with parallel spins, which are shown by convention.", "The lowest orders that were compared lie within 1 meV per magnetic atom of each other, so in this method the crystal would order only below about 10 K, if at all, unless other pairs of spins couple more strongly.", "Its volume ends 6% smaller than in the measured structure from which it began. The calculation leaves out thermal and zero-point expansion.", "The strongest bonds, judged by their lengths, form chains, and the shortest contact between those is N–H at 2.31 Å. Between atoms other than H it is N–N at 3.08 Å.", "The formation energy is relative to ferromagnetic fcc Co (lower in r²SCAN+rVV10 than its usual form), graphite, N₂ molecules, H₂ molecules and orthorhombic S₈.", "The magnetic order is undecided, since the lowest states are too close to rank with confidence.", "With one of its ions in another spin state, the crystal lies about as low, and the real one may be in that state.", "The band gap is indirect, from Γ to the zone-boundary point k = (0, 0.5, 0). Both edges of the gap belong to the minority spin. The least direct gap within one spin lies at the zone-boundary point k = (0, 0.5, 0.5). Here k is in the reciprocal axes of the conventional cell."]}, "run_times": {"relaxation_and_ground_state": ["The learned potential PET-OMat, first guess at the structure, which DFT may not use (55 atoms): 23 s on 4 vCPUs (Intel Xeon).", "r²SCAN+rVV10 single point, 44 runs: from 10 s (55 atoms, 24 k-points, light settings) to 1.9 min (110 atoms, 48 k-points, spin-polarised, light settings) on 16 vCPUs (AMD EPYC), summing to 29 min.", "r²SCAN+rVV10 relaxation, 16 runs (spin-polarised): from 36 s (55 atoms, 45 k-points, 2 steps) to 5.0 min (110 atoms, 3×3×3 k-mesh, 15 steps) on 16 vCPUs (AMD EPYC), summing to 29 min.", "r²SCAN+rVV10 single point with band energies, 2 runs (55 atoms, 80 k-points, spin-polarised): 67 s (bands at 21 k-points) and 1.9 min (bands at 53 k-points) on 16 vCPUs (AMD EPYC).", "Together these used 16 vCPU-hours."]}}